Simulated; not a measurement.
{"material": "amorphous Zr₀.₇Ca₀.₃O₁.₇ on Si₃Ge", "family": "amorphous insulators on silicon, germanium and other cubic channels", "design": {"channel": "Si3Ge", "host": "Zr", "guest": "Ca", "share": 0.3, "nitrogen": 0}, "what": "one periodic stack of amorphous Zr₀.₇Ca₀.₃O₁.₇ and Si₃Ge(001), with two interfaces", "formula": "Ca13Zr30Ge24O89Si64", "method": "A stack is periodic, with two abrupt interfaces on Si₃Ge(001), and has no native oxide, interlayer, hydrogen or fixed charge. The insulator has just enough extra anions to take the electrons of the faces' cut bonds. The channel is an unstrained, ordered cell of eight atoms, and not a random alloy. The insulator was melted and quenched between the faces by the learned potential PET-MAD, with every mass set to 25 u, under restraints that keep the channel whole, its back bonds free of anions, the anions apart and the film unpolarised. Then r²SCAN relaxed it for up to about eight steps at one k-point, with the channel's inner planes held, and lined up the two sides by the potentials at their atoms. The insulator's edges are medians over 6 cells of the glass alone, which PET-MAD quenched and r²SCAN relaxed. They are from PBE0 with 1/ε∞ of exact exchange, in one snapshot of PET-MAD's zero-point and 300 K vibrations. The channel's edges are HSE06's at r²SCAN's lattice, with the valence edge raised as spin–orbit coupling raises r²SCAN's. The code is our DFT code, but for the channel's lattice and spin–orbit shift and the glass's ε∞, which are VASP's.", "check_against_measurements": {"summary": "This method failed its check, against internal photoemission from one group on 12 channels and photoemission from seven groups on silicon. Between channels, a change in the insulator's conduction edge over the channel's valence edge was 0.68 eV off (root mean square), where 0.5 was allowed and predicting no change gives 0.70. A change of insulator was 0.69 eV off for electrons, against 0.64, and 0.87 for holes, against 0.92. Without silica, both were about twice as far off as predicting no change. Against internal photoemission, the conduction edges of insulators other than silica lay 0.5 eV too low on silicon, on average, and 0.5 eV too high on germanium. Barriers for holes were 0.7 eV too high on average, and Al₂O₃'s and HfO₂'s on silicon 0.9 to 2.3 eV too high. Nine of the alloy channels weren't compared, SiGe among them. The channel's gap, which the barrier for electrons subtracts, is unchecked, as are the density, the permittivity and the bonds.", "properties": {}}, "caveats": ["The potential feels no long-range field, and it sets where the ions near the interface end up, and so the interface's dipole. Melting eight pairs again in r²SCAN moved their mean barriers by up to 0.7 eV, and the standard errors leave that out.", "A stack has a gap if r²SCAN gives it over 0.3 eV at its one k-point. The others are averaged in, and the mean is unsound if they are the majority.", "By our own rule, a cell is partly crystallised if its cations' strongest Bragg peak is over half a perfect crystal's. Glassy ones have 0.15 to 0.4 of it, and some lie between.", "The hybrid's gaps of these glasses can miss those of real films by about 2 eV either way. Silica's is 9.9 eV against a measured 8.9 (Afanas'ev and Stesmans, 2000)."], "against_photoemission": "This very pair wasn't compared. In the check's ZrO₂ on Si, the insulator's conduction edge over the channel's valence edge is 0.57 eV below the median of 3 series of measurements (whose values span 1.0 eV), and the barrier for holes is 0.30 eV above the median of 3 series of measurements (whose values span 0.6 eV). This design may miss by another amount.", "this_stack": {"electron_barrier_ev": null, "hole_barrier_ev": null, "r2scan_gap_at_one_k_point_ev": 1.114}, "mean_of_all_stacks": {"electron_barrier_ev": null, "hole_barrier_ev": null, "percent_with_a_gap": 90.0}, "partly_crystallised": false, "strongest_bragg_peak_of_the_cations": 0.443, "mean_atom_of_the_channel_faces": {"bonds_to_insulator_anions": 2.125, "bonds_to_insulator_cations": 0.0, "bonds_along_the_face": 0.0, "share_with_under_four_bonds": 0.0}, "largest_force_left_ev_angstrom": 0.196, "quench_ps": 13.8, "structure_from_learned_potential": {"lattice_angstrom": [[10.99, 0.0, 0.0], [0.0, 10.99, 0.0], [0.0, 0.0, 31.762]], "sites_fractional": [["Si", 0.0174, 0.0156, 0.4394], ["Si", 0.2208, 0.2269, 0.4358], ["Si", 0.9895, 0.4759, 0.4335], ["Si", 0.2921, 0.7616, 0.4356], ["Si", 0.4875, 0.9733, 0.4349], ["Si", 0.7836, 0.271, 0.4373], ["Si", 0.5169, 0.527, 0.4321], ["Si", 0.7299, 0.7218, 0.4346], ["Ge", 0.1244, 0.3676, 0.3886], ["Si", 0.3751, 0.1223, 0.3953], ["Ge", 0.128, 0.8675, 0.3966], ["Si", 0.3854, 0.6308, 0.3864], ["Ge", 0.6264, 0.3701, 0.3952], ["Si", 0.8802, 0.1237, 0.3928], ["Ge", 0.6256, 0.8658, 0.3906], ["Si", 0.8765, 0.6199, 0.3924], ["Si", 0.9973, 0.2454, 0.3456], ["Ge", 0.2497, 0.9995, 0.3487], ["Si", 0.9998, 0.7484, 0.3491], ["Ge", 0.2517, 0.5011, 0.3464], ["Si", 0.4981, 0.2474, 0.3496], ["Ge", 0.7511, 0.0007, 0.3481], ["Si", 0.5028, 0.7533, 0.3436], ["Ge", 0.7499, 0.4974, 0.3473], ["Si", 0.1236, 0.1264, 0.3028], ["Si", 0.3764, 0.3736, 0.3028], ["Si", 0.1236, 0.6264, 0.3028], ["Si", 0.3764, 0.8736, 0.3028], ["Si", 0.6236, 0.1264, 0.3028], ["Si", 0.8764, 0.3736, 0.3028], ["Si", 0.6236, 0.6264, 0.3028], ["Si", 0.8764, 0.8736, 0.3028], ["Si", 0.9986, 0.0014, 0.2605], ["Si", 0.2514, 0.2486, 0.2605], ["Si", 0.9986, 0.5014, 0.2605], ["Si", 0.2514, 0.7486, 0.2605], ["Si", 0.4986, 0.0014, 0.2605], ["Si", 0.7514, 0.2486, 0.2605], ["Si", 0.4986, 0.5014, 0.2605], ["Si", 0.7514, 0.7486, 0.2605], ["Ge", 0.1236, 0.3736, 0.2172], ["Si", 0.3764, 0.1264, 0.2172], ["Ge", 0.1236, 0.8736, 0.2172], ["Si", 0.3764, 0.6264, 0.2172], ["Ge", 0.6236, 0.3736, 0.2172], ["Si", 0.8764, 0.1264, 0.2172], ["Ge", 0.6236, 0.8736, 0.2172], ["Si", 0.8764, 0.6264, 0.2172], ["Si", 0.9986, 0.2486, 0.173], ["Ge", 0.2514, 0.0014, 0.173], ["Si", 0.9986, 0.7486, 0.173], ["Ge", 0.2514, 0.5014, 0.173], ["Si", 0.4986, 0.2486, 0.173], ["Ge", 0.7514, 0.0014, 0.173], ["Si", 0.4986, 0.7486, 0.173], ["Ge", 0.7514, 0.5014, 0.173], ["Si", 0.1236, 0.1264, 0.1298], ["Si", 0.3764, 0.3736, 0.1298], ["Si", 0.1236, 0.6264, 0.1298], ["Si", 0.3764, 0.8736, 0.1298], ["Si", 0.6236, 0.1264, 0.1298], ["Si", 0.8764, 0.3736, 0.1298], ["Si", 0.6236, 0.6264, 0.1298], ["Si", 0.8764, 0.8736, 0.1298], ["Si", 0.998, 0.0022, 0.0856], ["Si", 0.2551, 0.2502, 0.0865], ["Si", 0.9999, 0.4995, 0.0874], ["Si", 0.2545, 0.7499, 0.0876], ["Si", 0.4975, 0.0001, 0.0846], ["Si", 0.7568, 0.245, 0.0877], ["Si", 0.4923, 0.5066, 0.0873], ["Si", 0.7464, 0.7574, 0.0864], ["Ge", 0.1234, 0.3706, 0.0427], ["Si", 0.3862, 0.1368, 0.041], ["Ge", 0.1326, 0.8779, 0.0434], ["Si", 0.3911, 0.6494, 0.0427], ["Ge", 0.6217, 0.3715, 0.0496], ["Si", 0.8914, 0.1403, 0.0412], ["Ge", 0.62, 0.8765, 0.0366], ["Si", 0.8785, 0.634, 0.0473], ["Si", 0.0344, 0.2474, 0.9855], ["Ge", 0.2457, 0.0264, 0.9969], ["Si", 0.0122, 0.74, 0.0034], ["Ge", 0.2449, 0.5273, 0.0029], ["Si", 0.5227, 0.2546, 0.9977], ["Ge", 0.7391, 0.041, 0.9944], ["Si", 0.57, 0.7292, 0.9812], ["Ge", 0.7486, 0.5023, 0.0079], ["Zr", 0.7055, 0.885, 0.6766], ["Zr", 0.6439, 0.805, 0.7754], ["Ca", 0.3293, 0.8249, 0.7932], ["O", 0.9801, 0.0312, 0.7571], ["O", 0.6798, 0.1307, 0.6358], ["O", 0.1133, 0.0754, 0.6692], ["O", 0.6576, 0.9682, 0.7327], ["O", 0.3414, 0.8123, 0.8794], ["O", 0.8126, 0.7705, 0.6355], ["O", 0.879, 0.3983, 0.889], ["O", 0.1029, 0.4946, 0.8768], ["O", 0.5606, 0.027, 0.4753], ["O", 0.89, 0.2558, 0.6666], ["Ca", 0.2394, 0.1822, 0.8053], ["Zr", 0.3138, 0.2583, 0.5519], ["Ca", 0.3558, 0.8646, 0.6912], ["Zr", 0.831, 0.8201, 0.9192], ["O", 0.4252, 0.491, 0.4701], ["O", 0.1872, 0.1191, 0.5594], ["O", 0.5562, 0.6123, 0.8806], ["Zr", 0.718, 0.4019, 0.7707], ["O", 0.0206, 0.594, 0.6435], ["Zr", 0.0333, 0.9405, 0.7034], ["O", 0.5207, 0.7857, 0.8209], ["Zr", 0.528, 0.798, 0.8869], ["O", 0.1618, 0.8282, 0.734], ["O", 0.4068, 0.9819, 0.7471], ["O", 0.318, 0.6417, 0.6881], ["Zr", 0.8902, 0.652, 0.7682], ["O", 0.9415, 0.7279, 0.7094], ["O", 0.3233, 0.9602, 0.954], ["O", 0.2292, 0.9852, 0.8256], ["O", 0.6626, 0.7911, 0.9462], ["O", 0.7531, 0.2137, 0.4834], ["Ca", 0.4853, 0.5634, 0.814], ["Zr", 0.4967, 0.0755, 0.6257], ["Zr", 0.9519, 0.3098, 0.8366], ["O", 0.1132, 0.1299, 0.4513], ["O", 0.7886, 0.7856, 0.474], ["O", 0.5472, 0.4699, 0.7452], ["O", 0.6428, 0.415, 0.9155], ["Zr", 0.7996, 0.6045, 0.6693], ["O", 0.4082, 0.4227, 0.8761], ["O", 0.8833, 0.4753, 0.8069], ["O", 0.6205, 0.54, 0.6627], ["O", 0.9448, 0.8281, 0.9701], ["Zr", 0.7083, 0.0283, 0.869], ["O", 0.705, 0.6242, 0.7893], ["O", 0.8477, 0.1742, 0.873], ["O", 0.1072, 0.3526, 0.8006], ["O", 0.4517, 0.2172, 0.7994], ["Ca", 0.0704, 0.7758, 0.505], ["Zr", 0.1315, 0.6662, 0.6973], ["O", 0.2485, 0.687, 0.4779], ["O", 0.4817, 0.2529, 0.5288], ["O", 0.8922, 0.3707, 0.4502], ["O", 0.7095, 0.8361, 0.8691], ["O", 0.781, 0.0098, 0.9396], ["O", 0.2975, 0.5212, 0.9495], ["O", 0.3178, 0.0141, 0.639], ["O", 0.7171, 0.0418, 0.8072], ["O", 0.8657, 0.2544, 0.7811], ["Zr", 0.1307, 0.5452, 0.8125], ["O", 0.5195, 0.9833, 0.8802], ["O", 0.8312, 0.8247, 0.7792], ["O", 0.6281, 0.1887, 0.8905], ["O", 0.2867, 0.2017, 0.7322], ["O", 0.5309, 0.0357, 0.567], ["O", 0.9222, 0.2033, 0.9529], ["Zr", 0.7629, 0.282, 0.9237], ["Zr", 0.9899, 0.7604, 0.6081], ["O", 0.6177, 0.5846, 0.9824], ["O", 0.6304, 0.392, 0.8253], ["O", 0.6843, 0.7264, 0.708], ["Zr", 0.2604, 0.2006, 0.671], ["O", 0.8268, 0.4933, 0.723], ["Zr", 0.9814, 0.3766, 0.6314], ["O", 0.8549, 0.0009, 0.6839], ["O", 0.0813, 0.3628, 0.9548], ["O", 0.0823, 0.2046, 0.8694], ["O", 0.961, 0.249, 0.5875], ["O", 0.2506, 0.3001, 0.4798], ["O", 0.9084, 0.9447, 0.8759], ["O", 0.4681, 0.1886, 0.68], ["O", 0.0787, 0.553, 0.7454], ["O", 0.4548, 0.7109, 0.9482], ["O", 0.541, 0.9121, 0.6534], ["Zr", 0.1598, 0.9868, 0.6028], ["O", 0.0211, 0.693, 0.8125], ["Ca", 0.2396, 0.3377, 0.9088], ["Zr", 0.3072, 0.9971, 0.8835], ["O", 0.1162, 0.8276, 0.655], ["Ca", 0.0162, 0.3551, 0.7345], ["Ca", 0.9491, 0.1706, 0.52], ["O", 0.3579, 0.2375, 0.6119], ["Zr", 0.501, 0.2741, 0.8568], ["O", 0.4517, 0.3338, 0.9628], ["Ca", 0.7462, 0.5478, 0.8625], ["Zr", 0.6137, 0.1334, 0.5223], ["Zr", 0.4757, 0.1397, 0.7418], ["Ca", 0.6748, 0.3236, 0.6686], ["O", 0.6723, 0.2331, 0.7372], ["O", 0.7832, 0.0881, 0.5561], ["O", 0.6465, 0.1819, 0.9784], ["O", 0.1346, 0.9635, 0.9055], ["Zr", 0.9999, 0.0821, 0.9072], ["O", 0.0947, 0.6341, 0.9766], ["O", 0.8839, 0.6482, 0.9084], ["O", 0.9297, 0.7346, 0.5521], ["O", 0.6246, 0.6202, 0.448], ["O", 0.3835, 0.8727, 0.4503], ["O", 0.2565, 0.4348, 0.5482], ["Zr", 0.9896, 0.5057, 0.9266], ["Ca", 0.254, 0.7618, 0.94], ["Zr", 0.253, 0.4922, 0.4905], ["O", 0.1316, 0.1347, 0.9724], ["O", 0.1455, 0.8335, 0.5715], ["Zr", 0.5015, 0.6004, 0.7057], ["O", 0.134, 0.3398, 0.6682], ["O", 0.8401, 0.4331, 0.9681], ["Zr", 0.8573, 0.1157, 0.6201], ["O", 0.3427, 0.1819, 0.8756], ["O", 0.8217, 0.4607, 0.6306], ["O", 0.9723, 0.9745, 0.4867], ["O", 0.2884, 0.6123, 0.8058], ["O", 0.0711, 0.5186, 0.474], ["Ca", 0.0203, 0.8997, 0.8152], ["Zr", 0.4877, 0.5068, 0.9282], ["Zr", 0.7979, 0.0879, 0.7537], ["O", 0.4807, 0.7418, 0.7437], ["O", 0.9662, 0.9684, 0.6049], ["Ca", 0.8086, 0.8851, 0.5311]]}, "structure_after_r2scan": {"lattice_angstrom": [[10.99, 0.0, 0.0], [0.0, 10.99, 0.0], [0.0, 0.0, 31.762]], "sites_fractional": [["Si", 0.0127, 0.0159, 0.4376], ["Si", 0.2175, 0.2244, 0.434], ["Si", 0.9841, 0.4725, 0.4321], ["Si", 0.2845, 0.762, 0.4346], ["Si", 0.4832, 0.9695, 0.4346], ["Si", 0.7774, 0.2698, 0.436], ["Si", 0.514, 0.5305, 0.4317], ["Si", 0.7331, 0.7164, 0.4322], ["Ge", 0.1229, 0.3667, 0.3879], ["Si", 0.3748, 0.1213, 0.3954], ["Ge", 0.1226, 0.8665, 0.3959], ["Si", 0.3827, 0.6328, 0.3862], ["Ge", 0.6207, 0.3704, 0.3954], ["Si", 0.8769, 0.1244, 0.392], ["Ge", 0.6247, 0.8655, 0.3909], ["Si", 0.8749, 0.6152, 0.3901], ["Si", 0.9958, 0.2444, 0.345], ["Ge", 0.2488, 0.9985, 0.3486], ["Si", 0.9979, 0.7462, 0.3481], ["Ge", 0.2516, 0.5013, 0.3461], ["Si", 0.4967, 0.2462, 0.349], ["Ge", 0.75, 0.9999, 0.3474], ["Si", 0.5024, 0.7531, 0.3433], ["Ge", 0.7465, 0.4939, 0.3465], ["Si", 0.1236, 0.1264, 0.3028], ["Si", 0.3764, 0.3736, 0.3028], ["Si", 0.1236, 0.6264, 0.3028], ["Si", 0.3764, 0.8736, 0.3028], ["Si", 0.6236, 0.1264, 0.3028], ["Si", 0.8764, 0.3736, 0.3028], ["Si", 0.6236, 0.6264, 0.3028], ["Si", 0.8764, 0.8736, 0.3028], ["Si", 0.9986, 0.0014, 0.2605], ["Si", 0.2514, 0.2486, 0.2605], ["Si", 0.9986, 0.5014, 0.2605], ["Si", 0.2514, 0.7486, 0.2605], ["Si", 0.4986, 0.0014, 0.2605], ["Si", 0.7514, 0.2486, 0.2605], ["Si", 0.4986, 0.5014, 0.2605], ["Si", 0.7514, 0.7486, 0.2605], ["Ge", 0.1236, 0.3736, 0.2172], ["Si", 0.3764, 0.1264, 0.2172], ["Ge", 0.1236, 0.8736, 0.2172], ["Si", 0.3764, 0.6264, 0.2172], ["Ge", 0.6236, 0.3736, 0.2172], ["Si", 0.8764, 0.1264, 0.2172], ["Ge", 0.6236, 0.8736, 0.2172], ["Si", 0.8764, 0.6264, 0.2172], ["Si", 0.9986, 0.2486, 0.173], ["Ge", 0.2514, 0.0014, 0.173], ["Si", 0.9986, 0.7486, 0.173], ["Ge", 0.2514, 0.5014, 0.173], ["Si", 0.4986, 0.2486, 0.173], ["Ge", 0.7514, 0.0014, 0.173], ["Si", 0.4986, 0.7486, 0.173], ["Ge", 0.7514, 0.5014, 0.173], ["Si", 0.1236, 0.1264, 0.1298], ["Si", 0.3764, 0.3736, 0.1298], ["Si", 0.1236, 0.6264, 0.1298], ["Si", 0.3764, 0.8736, 0.1298], ["Si", 0.6236, 0.1264, 0.1298], ["Si", 0.8764, 0.3736, 0.1298], ["Si", 0.6236, 0.6264, 0.1298], ["Si", 0.8764, 0.8736, 0.1298], ["Si", 0.9952, 0.003, 0.0847], ["Si", 0.2515, 0.2504, 0.0874], ["Si", 0.0014, 0.5002, 0.0862], ["Si", 0.2524, 0.7485, 0.0848], ["Si", 0.4955, 0.9993, 0.0848], ["Si", 0.7573, 0.2455, 0.0881], ["Si", 0.4949, 0.5079, 0.0896], ["Si", 0.7444, 0.7588, 0.0863], ["Ge", 0.1243, 0.3661, 0.041], ["Si", 0.3766, 0.1326, 0.0422], ["Ge", 0.1225, 0.8758, 0.04], ["Si", 0.3983, 0.641, 0.0419], ["Ge", 0.6235, 0.3761, 0.0522], ["Si", 0.8857, 0.1419, 0.0393], ["Ge", 0.6166, 0.8789, 0.0361], ["Si", 0.8734, 0.6333, 0.0469], ["Si", 0.0191, 0.2524, 0.9857], ["Ge", 0.2313, 0.0326, 0.9954], ["Si", 0.9857, 0.7497, 0.9992], ["Ge", 0.2898, 0.4814, 0.0036], ["Si", 0.5107, 0.2629, 0.0046], ["Ge", 0.7264, 0.0479, 0.9945], ["Si", 0.5467, 0.7325, 0.9832], ["Ge", 0.7349, 0.5107, 0.0071], ["Zr", 0.6887, 0.8796, 0.6752], ["Zr", 0.6196, 0.7986, 0.7737], ["Ca", 0.3064, 0.8294, 0.7929], ["O", 0.9452, 0.0289, 0.7546], ["O", 0.6579, 0.1348, 0.6323], ["O", 0.0874, 0.0739, 0.6644], ["O", 0.656, 0.9566, 0.7325], ["O", 0.3162, 0.8138, 0.8795], ["O", 0.7864, 0.7617, 0.6335], ["O", 0.8498, 0.404, 0.888], ["O", 0.0726, 0.4942, 0.8742], ["O", 0.5584, 0.0158, 0.4761], ["O", 0.8665, 0.254, 0.666], ["Ca", 0.2085, 0.1851, 0.8059], ["Zr", 0.2983, 0.2543, 0.549], ["Ca", 0.3408, 0.8712, 0.6925], ["Zr", 0.8023, 0.8243, 0.9196], ["O", 0.4202, 0.494, 0.4694], ["O", 0.1697, 0.115, 0.5571], ["O", 0.5341, 0.6172, 0.8799], ["Zr", 0.6915, 0.4105, 0.7703], ["O", 0.9902, 0.5943, 0.6443], ["Zr", 0.0109, 0.9388, 0.7022], ["O", 0.4974, 0.7833, 0.8197], ["Zr", 0.503, 0.8027, 0.8874], ["O", 0.1526, 0.8365, 0.73], ["O", 0.3984, 0.9938, 0.7476], ["O", 0.2919, 0.6398, 0.6868], ["Zr", 0.8682, 0.6532, 0.7664], ["O", 0.9286, 0.7519, 0.7118], ["O", 0.3045, 0.9643, 0.952], ["O", 0.2032, 0.9874, 0.8252], ["O", 0.6311, 0.8024, 0.9457], ["O", 0.7416, 0.2129, 0.4819], ["Ca", 0.4585, 0.5625, 0.8144], ["Zr", 0.4754, 0.0752, 0.6248], ["Zr", 0.9257, 0.3178, 0.8367], ["O", 0.1121, 0.1259, 0.4494], ["O", 0.8079, 0.7733, 0.4703], ["O", 0.515, 0.4695, 0.7449], ["O", 0.6093, 0.4093, 0.917], ["Zr", 0.7682, 0.5967, 0.6659], ["O", 0.3842, 0.4264, 0.8768], ["O", 0.8599, 0.4838, 0.8059], ["O", 0.591, 0.5353, 0.6617], ["O", 0.8994, 0.8454, 0.9741], ["Zr", 0.6827, 0.0331, 0.8693], ["O", 0.676, 0.6155, 0.7862], ["O", 0.8232, 0.1804, 0.8721], ["O", 0.0806, 0.3559, 0.7985], ["O", 0.4154, 0.2345, 0.7995], ["Ca", 0.042, 0.7572, 0.4992], ["Zr", 0.1082, 0.6711, 0.6953], ["O", 0.237, 0.6865, 0.4761], ["O", 0.4674, 0.2535, 0.5264], ["O", 0.8859, 0.3689, 0.4493], ["O", 0.6819, 0.8436, 0.8694], ["O", 0.756, 0.0232, 0.9383], ["O", 0.2774, 0.5214, 0.9484], ["O", 0.2962, 0.0118, 0.6376], ["O", 0.6894, 0.0556, 0.8075], ["O", 0.8393, 0.2637, 0.7801], ["Zr", 0.1062, 0.5468, 0.8106], ["O", 0.4914, 0.987, 0.8775], ["O", 0.803, 0.8149, 0.7846], ["O", 0.6025, 0.1906, 0.8907], ["O", 0.2559, 0.2034, 0.7294], ["O", 0.5066, 0.0407, 0.5659], ["O", 0.9046, 0.2085, 0.9523], ["Zr", 0.7404, 0.2841, 0.9239], ["Zr", 0.9649, 0.7588, 0.6055], ["O", 0.6072, 0.5914, 0.9801], ["O", 0.6079, 0.3928, 0.8249], ["O", 0.6667, 0.7204, 0.7073], ["Zr", 0.2339, 0.1981, 0.667], ["O", 0.8051, 0.4965, 0.7208], ["Zr", 0.9552, 0.3733, 0.6301], ["O", 0.8385, 0.9933, 0.6742], ["O", 0.0554, 0.3716, 0.954], ["O", 0.0567, 0.2087, 0.8674], ["O", 0.9398, 0.2469, 0.5862], ["O", 0.244, 0.2995, 0.478], ["O", 0.8812, 0.9491, 0.8759], ["O", 0.4433, 0.1937, 0.6779], ["O", 0.0526, 0.557, 0.7431], ["O", 0.4324, 0.7123, 0.9487], ["O", 0.5241, 0.9133, 0.653], ["Zr", 0.1394, 0.9789, 0.5993], ["O", 0.0022, 0.6968, 0.8096], ["Ca", 0.2072, 0.3449, 0.9062], ["Zr", 0.2815, 0.9985, 0.8838], ["O", 0.0901, 0.8269, 0.6519], ["Ca", 0.9941, 0.3567, 0.7325], ["Ca", 0.9362, 0.166, 0.5193], ["O", 0.3352, 0.2357, 0.6097], ["Zr", 0.4742, 0.2771, 0.8575], ["O", 0.4235, 0.3638, 0.9789], ["Ca", 0.7221, 0.5519, 0.8616], ["Zr", 0.5998, 0.1338, 0.5214], ["Zr", 0.4418, 0.1602, 0.7414], ["Ca", 0.6484, 0.3194, 0.6661], ["O", 0.6398, 0.2373, 0.7367], ["O", 0.7635, 0.0847, 0.5545], ["O", 0.6256, 0.1945, 0.9787], ["O", 0.1079, 0.9681, 0.9056], ["Zr", 0.9744, 0.0872, 0.9066], ["O", 0.0505, 0.6572, 0.9647], ["O", 0.8515, 0.6548, 0.9068], ["O", 0.9058, 0.7289, 0.5501], ["O", 0.6233, 0.622, 0.4479], ["O", 0.3784, 0.8704, 0.4497], ["O", 0.2444, 0.4313, 0.5461], ["Zr", 0.9652, 0.5161, 0.9269], ["Ca", 0.2304, 0.7586, 0.9413], ["Zr", 0.2467, 0.4922, 0.4888], ["O", 0.1203, 0.1436, 0.9704], ["O", 0.1227, 0.8246, 0.569], ["Zr", 0.4717, 0.5977, 0.7045], ["O", 0.1096, 0.3383, 0.6656], ["O", 0.8163, 0.439, 0.9655], ["Zr", 0.8373, 0.1107, 0.6183], ["O", 0.3174, 0.1851, 0.8766], ["O", 0.7916, 0.454, 0.628], ["O", 0.9618, 0.9766, 0.4843], ["O", 0.2646, 0.6133, 0.8043], ["O", 0.0614, 0.5208, 0.473], ["Ca", 0.9885, 0.9008, 0.8155], ["Zr", 0.4674, 0.5166, 0.928], ["Zr", 0.7673, 0.0974, 0.7548], ["O", 0.4567, 0.745, 0.7404], ["O", 0.9455, 0.9654, 0.5974], ["Ca", 0.796, 0.887, 0.5255]]}, "definitions": "The barrier for holes is the channel's valence edge less the insulator's, and that for electrons is the insulator's conduction edge less the channel's. By our own rule, the glass's valence edge passes over one filled level for every 20 anions, which in oxides usually puts it 0.2 to 0.7 eV under the highest, and with nitrogen can put it further. Its conduction edge passes over up to as many empty levels that are spread over fewer than ten atoms.", "notes_on_the_results": {"why_null": "On silicon, melts by this potential put the conduction edges of Al₂O₃, AlN and ZrO₂ 0.9 to 1.7 eV below those from internal photoemission. Si₃Ge wasn't compared, but its faces are mostly silicon, so its barriers are left null too where the cations are mostly Al or mostly Zr."}, "run_times": ["r²SCAN and HSE06 on the channel's crystal in our DFT code (8 atoms): 120 s on 16 vCPUs (Intel Xeon).", "melt, quench and vibrations of the glass with PET-MAD, 6 runs (100 atoms): 851 to 1,569 s each on 4 vCPUs (AMD EPYC, Intel Xeon).", "r²SCAN relaxation of the glass in our DFT code, 6 runs (100 atoms): 178 to 319 s each on 16 vCPUs (Intel Xeon).", "levels of the glass in our DFT code, once with HSE06 and twice with dielectric-dependent PBE0, 6 runs (100 atoms): 159 to 782 s each on 16 vCPUs (AMD EPYC, Intel Xeon).", "melt and quench of the insulator on the channel with PET-MAD, 10 runs (220 atoms): 408 to 1,580 s each on 16 vCPUs (AMD EPYC, Intel Xeon).", "r²SCAN relaxation of the stack in our DFT code, 10 runs (220 atoms): 159 to 404 s each on 16 vCPUs (AMD EPYC, Intel Xeon)."]}